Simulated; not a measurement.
{"formula": "Rb2Ti6O13", "space_group": "C2/m", "property": "dielectric response", "method": {"name": "r²SCAN perturbation theory, at 0 K", "program": "dft", "known_error": "In our tests against measurements, in r²SCAN, electronic permittivities under 5, in transition metals' compounds, were typically 10% off (4 crystals), and static ones from 20 to 40 were 16% off (20, mostly measured at room temperature)."}, "notes": ["The indices and the reflectance, at normal incidence, hold well below the gap and above the vibrations, and the polarisability is by Clausius and Mossotti's relation. A single permittivity is a mean over directions, and the single index and the reflectance follow from the mean electronic permittivity. The principal indices are listed lowest first, and the birefringence is their spread.", "Tensors have x along a and y in the plane of a and b, and a Born tensor is that of the atom at its site's listed position, with a row for each direction of the field. An element's sites are numbered in the structure's order.", "The listed frequencies are harmonic, at Γ and transverse, with each degenerate set given once. Stability away from Γ wasn't calculated.", "The remaining notes are on the crystal's structure and ground state.", "In a wide-gap oxide of Ti, V, Nb, Ta, Mo or W, the gap in r²SCAN is typically 0 to 15% below the measured edge of absorption, by our tests."], "caution": "Some of these results are doubtful; see the notes after them.", "structure": {"cell": {"a": 15.974, "b": 3.812, "c": 9.123, "beta": 100.49}, "sites": [["Rb", "4i", 0.455, 0, 0.2503], ["Ti", "4i", 0.1144, 0, 0.0953], ["Ti", "4i", 0.1742, 0, 0.4376], ["Ti", "4i", 0.234, 0, 0.78], ["O", "2a", 0, 0, 0], ["O", "4i", 0.0824, 0, 0.2896], ["O", "4i", 0.1393, 0, 0.6155], ["O", "4i", 0.1697, 0, 0.9172], ["O", "4i", 0.2383, 0, 0.2383], ["O", "4i", 0.2963, 0, 0.5718], ["O", "4i", 0.3588, 0, 0.89]], "relaxed_in": "r²SCAN", "starting_structure": "a calculated one from the Materials Project"}, "values": {"static_permittivity": 36.1, "electronic_permittivity": 4.82, "ionic_permittivity": 31.3, "refractive_index": 2.2, "principal_refractive_indices": [2.075, 2.209, 2.299], "birefringence": 0.224, "reflectance_below_the_gap": 0.14, "electronic_polarisability_Å3_per_formula_unit": 36.5, "static_permittivity_tensor": [[17.7, 0, 2.0], [0, 47.9, 0], [2.0, 0, 42.6]], "electronic_permittivity_tensor": [[4.31, 0, 0.03], [0, 4.88, 0], [0.03, 0, 5.29]], "born_charges_e": [{"site": "Rb", "mean": 1.33, "tensor": [[1.66, 0, -0.01], [0, 1.29, 0], [-0.06, 0, 1.04]]}, {"site": "Ti1", "mean": 6.51, "tensor": [[6.19, 0, 0.73], [0, 6.55, 0], [-0.51, 0, 6.79]]}, {"site": "Ti2", "mean": 4.97, "tensor": [[2.76, 0, 0.36], [0, 5.32, 0], [0.69, 0, 6.82]]}, {"site": "Ti3", "mean": 5.09, "tensor": [[4.27, 0, -0.89], [0, 5.3, 0], [0.05, 0, 5.68]]}, {"site": "O1", "mean": -3.28, "tensor": [[-6.19, 0, -2.45], [0, -1.12, 0], [-2.21, 0, -2.51]]}, {"site": "O2", "mean": -2.67, "tensor": [[-2.03, 0, -0.76], [0, -1.3, 0], [-0.75, 0, -4.68]]}, {"site": "O3", "mean": -2.46, "tensor": [[-1.52, 0, 0.28], [0, -1.17, 0], [-0.03, 0, -4.71]]}, {"site": "O4", "mean": -2.79, "tensor": [[-3.11, 0, 2.17], [0, -1.25, 0], [2.62, 0, -4.01]]}, {"site": "O5", "mean": -2.72, "tensor": [[-1.7, 0, -0.12], [0, -4.4, 0], [-0.1, 0, -2.06]]}, {"site": "O6", "mean": -2.63, "tensor": [[-1.41, 0, -0.01], [0, -4.47, 0], [-0.26, 0, -2.0]]}, {"site": "O7", "mean": -2.98, "tensor": [[-2.02, 0, -0.53], [0, -5.31, 0], [-0.54, 0, -1.62]]}], "infrared_active_frequencies_cm-1": [78, 103, 116, 132, 142, 176, 219, 232, 247, 250, 252, 275, 284, 297, 302, 307, 326, 381, 409, 410, 446, 458, 479, 494, 574, 585, 629, 696, 745, 901], "permittivity_that_each_adds": [1.28, 5.76, 0.3, 0.4, 0.78, 1.6, 4.04, 4.54, 2.38, 0.07, 0.21, 1.95, 1.58, 0.38, 0.0, 0.24, 0.33, 0.2, 1.26, 2.29, 0.03, 0.0, 0.31, 0.38, 0.27, 0.0, 0.32, 0.3, 0.04, 0.03], "other_optical_frequencies_cm-1": [71, 92, 99, 118, 131, 177, 196, 197, 228, 232, 245, 278, 279, 298, 307, 319, 335, 360, 377, 394, 418, 457, 506, 519, 548, 613, 618, 669, 751, 840], "highest_polar_longitudinal_frequency_cm-1": 934}, "ground_state": {"method": "r²SCAN", "program": "dft", "energy_above_hull_meV_per_atom": 0, "magnetic_order": "none"}, "notes_on_the_results": {"notes": ["The k-mesh may be coarse for the vibrations. It wasn't refined further, since a small error in their forces would change the static permittivity by under 4%.", "Of the 31.3 that the ions add to the mean permittivity, 5.76 comes from the vibration at 103 cm⁻¹ (kinetic energy 83% Ti and 14% O), 4.54 from that at 232 cm⁻¹ (65% O and 34% Ti) and 4.04 from that at 219 cm⁻¹ (59% O and 40% Ti). The lowest vibration that adds 0.1 or more is at 78 cm⁻¹ (73% Rb, 14% O and 13% Ti), and adds 1.28. The polar vibrations' mean frequency, weighted by what each adds and taken over inverse squares, is 163 cm⁻¹.", "The lowest optical vibration's kinetic energy is 91% Rb, and the highest one's 83% O and 17% Ti.", "The structure's symmetry forbids piezoelectricity."]}, "run_times": {"this_property": ["r²SCAN DFPT Γ-point phonons, permittivity and Born charges with their ground state (21 atoms, 36 k-points, further k-points of its own for the field's response): 49 s on 16 vCPUs (AMD EPYC)."]}}